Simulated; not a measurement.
{"formula": "Au2CuAl", "space_group": "I-4m2", "property": "Mössbauer parameters", "of": {"nucleus": "197Au"}, "method": {"name": "r²SCAN", "program": "dft", "known_error": "Those of linear gold(I) were 11 to 38% too small, and those of square-planar gold(III) up to 1.9 mm/s off, most of all where the measured one is near zero."}, "notes": ["Spin–orbit coupling is left out, which can move the gradients at and beside Au. In our tests it moved some heavy elements' by next to nothing, and Bi's in Bi₂Se₃ by over half."], "values": {"sites": {"Au1": {"isomer_shift_mm_per_s": null, "quadrupole_splitting_mm_per_s": -0.4, "Vzz_1e21_V_per_m2": -3.8, "asymmetry": 0, "Vzz_axis": "along c"}, "Au2": {"isomer_shift_mm_per_s": null, "quadrupole_splitting_mm_per_s": -1.74, "Vzz_1e21_V_per_m2": -16.4, "asymmetry": 0, "Vzz_axis": "along c"}}}, "structure": {"cell": {"a": 3.818, "c": 8.312}, "sites": [["Au", "2a", 0, 0, 0], ["Au", "2c", 0, 0.5, 0.25], ["Cu", "2b", 0, 0, 0.5], ["Al", "2d", 0, 0.5, 0.75]], "relaxed_in": "r²SCAN", "starting_structure": "a calculated one from the Alexandria database"}, "ground_state": {"method": "r²SCAN", "program": "dft", "energy_above_hull_meV_per_atom": 18, "magnetic_order": "none"}, "notes_on_the_results": {"notes": ["The parameters are for atoms at rest. Velocities are for the γ ray of 77.3 keV. The splitting has the sign of eQVzz, for the ground level's tabulated quadrupole moment Q of +547 mb (Stone, IAEA, INDC(NDS)-0833, 2021). A site's number counts its element's sites in the structure's order.", "At Au1 the isomer shift comes out as +1.49 mm/s.", "At Au2 the isomer shift comes out as +1.97 mm/s.", "By Löwdin's projections in the DFT code, Au1's d orbitals hold 9.66 electrons, and dxy + dx²−y² − (dxz + dyz)/2 − dz² is +0.04, with z along the axis of Vzz; Au2's d orbitals hold 9.65 electrons, and dxy + dx²−y² − (dxz + dyz)/2 − dz² is −0.06, with z along the axis of Vzz. These counts move charge from anions to cations, so they compare only between sites with like neighbours, and to about 0.03 electron. A positive imbalance makes Vzz more positive, but uneven p orbitals, which aren't counted, often outweigh it.", "The isomer shift is against a source in Pt, from the density at the nucleus by a straight line that is fitted to the measured shifts of 12 sites. It misses those by nearly a fifth of their range, so the shift isn't given as a value.", "The remaining notes are on the crystal's structure and ground state.", "The crystal lies 18 meV per atom above another structure of this formula, one from the Materials Project in space group Fm-3m."]}, "run_times": {"this_property": ["r²SCAN single point with electric field gradients (4 atoms, 16,200 k-points): 56 s on 4 vCPUs (Intel Xeon).", "r²SCAN single point with electric field gradients on a coarser k-mesh as a check (4 atoms, 6,615 k-points): 64 s on 4 vCPUs (Intel Xeon).", "r²SCAN single point (4 atoms, 3,888 k-points): 28 s on 4 vCPUs (AMD EPYC).", "Together these used 9.9 vCPU-minutes."]}}